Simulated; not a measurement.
{"formula": "Zn2SiO4", "space_group": "I-42d", "property": "dielectric response", "method": {"name": "r²SCAN perturbation theory, at 0 K", "program": "dft", "known_error": "In our tests against measurements, in r²SCAN, electronic permittivities of main-group and closed-shell compounds were typically 4% too high (65 crystals), and static ones under 20 were 4% off (85, mostly measured at room temperature)."}, "notes": ["The indices and the reflectance, at normal incidence, hold well below the gap and above the vibrations, and the polarisability is by Clausius and Mossotti's relation. A single permittivity is a mean over directions, and the single index and the reflectance follow from the mean electronic permittivity. The principal indices are listed lowest first, and the birefringence is their spread.", "Tensors have x along a and y in the plane of a and b, and a Born tensor is that of the atom at its site's listed position, with a row for each direction of the field.", "The listed frequencies are harmonic, at Γ and transverse, with each degenerate set given once. Stability away from Γ wasn't calculated.", "The static permittivity is for a cell that keeps its shape, so it leaves out any part from a piezoelectric strain.", "The remaining notes are on the crystal's structure and ground state.", "The measured crystal that matches it was made under high pressure, and may be only metastable at normal pressure.", "A real form can lie above another if it is made at high pressure or temperature. DFT can also misrank two forms, as r²SCAN puts rutile above anatase, and hcp Co above bcc.", "The gap in r²SCAN is typically 20 to 30% too narrow, by our tests."], "caution": "The crystal's structure or ground state is in some doubt; see the notes after the results.", "structure": {"cell": {"a": 7.013, "c": 6.442}, "sites": [["Zn", "8d", 0.3438, 0.25, 0.125], ["Si", "4a", 0, 0, 0], ["O", "16e", 0.0151, 0.693, 0.3921]], "relaxed_in": "r²SCAN", "starting_structure": "a measured one from the Crystallography Open Database"}, "values": {"static_permittivity": 8.93, "electronic_permittivity": 3.22, "ionic_permittivity": 5.71, "refractive_index": 1.79, "principal_refractive_indices": [1.78, 1.801, 1.801], "birefringence": 0.02, "reflectance_below_the_gap": 0.081, "electronic_polarisability_Å3_per_formula_unit": 8.04, "static_permittivity_tensor": [[8.97, 0, 0], [0, 8.97, 0], [0, 0, 8.85]], "electronic_permittivity_tensor": [[3.24, 0, 0], [0, 3.24, 0], [0, 0, 3.17]], "born_charges_e": [{"site": "Zn", "mean": 2.16, "tensor": [[2.24, 0, 0], [0, 2.15, 0.24], [0, 0.24, 2.11]]}, {"site": "Si", "mean": 3.12, "tensor": [[3.17, -0.03, 0], [0.03, 3.17, 0], [0, 0, 3.04]]}, {"site": "O", "mean": -1.86, "tensor": [[-1.79, -0.22, 0.17], [-0.23, -1.99, -0.46], [0.19, -0.47, -1.81]]}], "infrared_active_frequencies_cm-1": [104, 120, 163, 183, 256, 260, 369, 413, 417, 541, 548, 607, 876, 894, 926], "permittivity_that_each_adds": [1.12, 0.56, 0.27, 1.08, 0.99, 0.02, 0.36, 0.02, 0.03, 0.1, 0.52, 0.04, 0.23, 0.37, 0.03], "other_optical_frequencies_cm-1": [110, 136, 161, 191, 239, 306, 331, 453, 477, 537, 629, 845, 859, 867], "highest_polar_longitudinal_frequency_cm-1": 991}, "measured": ["Measured on Zn2SiO4 (willemite, R-3): refractive index 1.691 (at 589 nm).", "Measured on Zn2SiO4 (willemite, R-3): refractive index 1.69 (at 589 nm, single value listed).", "Measured on Zn2SiO4 (willemite): refractive index 1.691 (natural mineral).", "Measured on Zn2SiO4 (willemite, R-3): size of the birefringence 0.03 (at 589 nm).", "Measured on Zn2SiO4 (phase not stated): size of the birefringence 0.009 (at 589 nm, biaxial form).", "Measured on Zn2SiO4 (β): size of the birefringence 0.009 (at 589 nm).", "Measured on Zn2SiO4 (willemite, R-3): static permittivity 6.6 (ceramic, microwave frequency).", "Measured on Zn2SiO4 (willemite): static permittivity 6.6 (ceramic, millimeter-wave frequency)."], "ground_state": {"method": "r²SCAN", "program": "dft", "energy_above_hull_meV_per_atom": 15, "magnetic_order": "none"}, "notes_on_the_results": {"notes": ["Of the 5.71 that the ions add to the mean permittivity, 1.12 comes from the vibration at 104 cm⁻¹ (kinetic energy 65% Zn and 28% O), 1.08 from that at 183 cm⁻¹ (54% O and 46% Zn) and 0.99 from that at 256 cm⁻¹ (56% O and 44% Zn). The polar vibrations' mean frequency, weighted by what each adds and taken over inverse squares, is 167 cm⁻¹.", "The lowest optical vibration's kinetic energy is 65% Zn and 28% O, and the highest one's 58% O and 42% Si.", "The remaining notes are on the crystal's structure and ground state.", "The crystal lies 15 meV per atom above another structure of this formula, a measured one (COD 9007627) in space group R-3."]}, "run_times": {"this_property": ["r²SCAN DFPT Γ-point phonons, permittivity and Born charges with their ground state (14 atoms, 4×4×4 k-mesh, 4×4×4 k-mesh for the field's response in a reduced basis): 22 min on 4 vCPUs (AMD EPYC 7R43)."]}}